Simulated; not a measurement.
{"formula": "CaAg6F8", "space_group": "R-3", "property": "refractive index and optical absorption", "method": {"name": "r²SCAN by independent particles, moved to HSE06's gap, without excitons, local fields, phonons or spin–orbit coupling", "program": "dft", "known_error": "In our tests on 54 crystals with direct gaps over 1.2 eV, it missed the refractive index measured below the gap by 3% on average, while Abbe numbers were about a quarter too high, and absorption near the edge was often only half the measured."}, "notes": ["The onsets share the error of HSE06's gap. In our tests on 80 compounds of Cu or Ag, HSE06 missed the measured gap by 0.35 eV on average, and was usually too narrow.", "The remaining notes are on the crystal's structure and ground state.", "r²SCAN puts Cu's and Ag's filled d levels too high, so such a compound's gap is typically 1 to 2 eV too narrow, and can close."], "caution": "Some of these results are doubtful; see the notes after them.", "structure": {"cell": {"a": 9.761, "c": 7.941}, "sites": [["Ag", "18f", -0.006, 0.2221, 0.3642], ["Ca", "3a", 0, 0, 0], ["F", "6c", 0, 0, 0.3049], ["F", "18f", 0.0472, 0.8031, 0.1074]], "relaxed_in": "r²SCAN", "starting_structure": "a calculated one from the Alexandria database"}, "values": {"refractive_index_at_long_wavelengths": 1.82, "electronic_permittivity": 3.3, "refractive_index_at_589_nm": 1.87, "refractive_index_at_589_nm_by_polarisation": {"across c": 1.87, "along c": 1.88}, "birefringence_at_long_wavelengths": 0.009, "birefringence_at_589_nm": 0.005, "abbe_number": null, "onset_of_direct_absorption_at_1_per_μm_eV": 2.76, "onset_above_band_gap_eV": 0.29, "onset_of_direct_absorption_at_10_per_μm_eV": 4.58, "direct_absorption_at_589_nm_per_μm": 0, "efficiency_of_an_ideal_solar_cell_0.5_μm_thick_by_direct_absorption_percent": 8.3}, "ground_state": {"method": "r²SCAN", "program": "dft", "energy_above_hull_meV_per_atom": 63, "magnetic_order": "none"}, "notes_on_the_results": {"notes": ["Every transition is moved up by 1.31 eV, which makes the least direct gap 2.49 eV, as in HSE06. That is also its band gap, to within 0.02 eV.", "The transition across r²SCAN's least direct gap, at Γ, is weak: its Kane energy 2|p|²/m is 0.09 eV, as a mean over polarisations (0.13 across c and 0.00 along c). That is summed over the 2 transitions within about 0.03 eV of the lowest. No transition at that point up to 3.0 eV higher has a mean Kane energy of 1 eV.", "Some polarisation reaches 1 per μm at 2.75 eV, and at 2.84 eV all of them do, a spread of 0.09 eV. By axis, it is first reached at 2.84 eV across c and 2.75 eV along c.", "Up to 9 eV, the mean ε₂, smoothed by 0.1 eV, has a peak of 2.0 at 6.5 eV.", "The mean index rises by 0.0661 from 656 to 486 nm, for an Abbe number of 13.2, which doesn't count, since the crystal absorbs at or near those wavelengths.", "Sunlight (AM1.5G) offers 6.5 mA/cm² above the band gap of 2.47 eV, of which a film 500 nm thick on a mirror, with no reflection at its front, absorbs 4.2. With only the radiative loss of a perfect absorber with that gap, a film's efficiency would be 8.3%. That is as uncertain as the absorption near the edge.", "The shift exceeds the gap that it corrects, so the strength of the absorption near the edge is uncertain.", "Spin–orbit coupling, which is left out, narrows the least direct gap by 0.13 eV, and may move the onsets by as much."]}, "run_times": {"this_property": ["HSE06 single point with band energies (15 atoms, 80 k-points, bands at 3 k-points): 45 s on 16 vCPUs (AMD EPYC).", "r²SCAN single point with independent-particle optics, 2 runs (15 atoms, 100 k-points): 16 s (1 k-point for the optics, 25 empty bands) and 4.0 min (52 empty bands, k·p interpolation between the k-points) on 4 vCPUs (AMD EPYC).", "Together these used 29 vCPU-minutes."]}}